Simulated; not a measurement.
{"formula": "SrHgPb", "space_group": "P6_3mc", "property": "vacancy", "of": {"defect": "Pb vacancy", "charge": 0}, "method": {"name": "r²SCAN supercell, relaxed in a fixed cell", "program": "dft", "known_error": "In 25 pure metals the vacancy's energy was 0.3 eV from the measured one on average and up to 1.1 eV off; no alloy or metallic compound was checked, and of magnetic compounds only two oxides, whose O vacancies were 0.3 and 0.9 eV too high."}, "notes": ["It is in a supercell of 48 atoms that repeats every 10.1 Å.", "Its cell was run without spin, so no moment was looked for. The defect shifts the Fermi level of so small a cell, so the energy can lie 0.5 eV above a lone defect's.", "In the compound the chemical potential of Pb is at most its element's, and wherever it is lower, the vacancy costs less by as much.", "The values leave out spin–orbit coupling."], "caution": "The crystal's structure or ground state is in some doubt; see the notes after the results.", "structure": {"cell": {"a": 5.047, "c": 8.3}, "sites": [["Sr", "2a", 0, 0, 0], ["Hg", "2b", "1/3", "2/3", 0.1933], ["Pb", "2b", "1/3", "2/3", 0.7864]], "relaxed_in": "r²SCAN", "starting_structure": "a calculated one from the Materials Project"}, "values": {"formation_energy_with_its_atom_put_in_its_element_eV": 1.06, "the_same_with_no_atom_moved_eV": 1.4, "element_as": "fcc Pb (space group Fm-3m)", "change_of_net_moment_muB": null}, "ground_state": {"method": "r²SCAN", "program": "dft", "energy_above_hull_meV_per_atom": 0, "magnetic_order": "none"}, "notes_on_the_results": {"notes": ["Relaxing moves the nearest atoms: 4 Hg by between 0.41 Å inwards and 0.43 Å outwards; 3 Sr by 0.19 Å inwards.", "A learned potential (PET-OMat) gave DFT its first guess, and found no other low minimum by pushing the atoms around this vacancy. From the undistorted crystal, DFT reached the same energy.", "The remaining notes are on the crystal's structure and ground state.", "Learned potentials relaxed some other structures of this formula and put them higher, and DFT didn't calculate them, so one may still be lower.", "Spin–orbit coupling takes the ground state's density of states at the Fermi level from 0.12 to 0.16 per eV per atom."]}, "run_times": {"this_property": ["The learned potential PET-OMat, relaxations of a supercell with a vacancy (47 atoms, 1 defect position): 36 s on 16 vCPUs (AMD EPYC).", "r²SCAN relaxation in a fixed cell, 3 runs (18 k-points): from 59 s (48 atoms, 5 steps) to 81 s (47 atoms, 7 steps) on 16 vCPUs (AMD EPYC), summing to 3.5 min.", "r²SCAN single point, 2 runs (6 atoms): 11 s (144 k-points) and 29 s (1,152 k-points) on 4 vCPUs (AMD EPYC).", "r²SCAN single point, 2 runs (47 atoms): 31 s (18 k-points) and 1.9 min (144 k-points) on 16 vCPUs (AMD EPYC).", "Together these used 1.8 vCPU-hours.", "Its runs, timed or not, include those on the perfect crystal, but not any shared ones behind its element's energy."]}}